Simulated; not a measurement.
{"formula": "PbCu2TeO6", "space_group": "P1", "property": "magnetic ground state among collinear orders", "method": {"name": "r²SCAN", "program": "dft", "known_error": "On insulators without a U in our tests, it told rightly whether a magnet has a net moment or is an antiferromagnet in 124 of 135, missed measured ordered moments by 0.4 μB on average, and gave an order to 9 of 22 that really have none. Its competing phases and elements may have used any of our builds. Put on one zero, their energies agreed within 0.13 meV per atom in nine of ten, but about one magnetic run in fifty ended in another state."}, "notes": ["The moments are spins alone, and a site's is that within a sphere whose radius is about 0.4 of its atom's shortest bond.", "A label such as Cu1 counts that element's sites, in the structure's order.", "The values with spin–orbit coupling rest on a further run, with no atom moved and the spins started along c. All the others leave it out.", "r²SCAN binds monovalent Cu in oxides too weakly against divalent Cu and the metal, by about 0.1 eV for each Cu atom in our test against measurement. So it makes Cu₂O unstable against CuO and Cu, though the real one is stable."], "caution": "Some of these results are doubtful; see the notes after them.", "values": {"magnetic_order": "antiferromagnetic", "kind_of_order_is_decided_in_this_method": true, "net_moment_μB_per_formula_unit": 0.0, "site_moments_μB": {"Cu1": [0.58, -0.58], "Cu2": [0.61, -0.61], "O1": [0.05, -0.05], "O2": [0.08, -0.08], "O3": [0.03, -0.03], "O4": [0.07, -0.07], "O5": [0.05, -0.05]}, "with_spin_orbit": {"sizes_of_spin_moments_μB": {"Cu": 0.59}}, "without_it_on_the_same_k_points": {"sizes_of_spin_moments_μB": {"Cu": 0.6}}, "list_of_orders": [{"order": "spins opposed in none of the Cu1–Cu2 pairs at 3.40 Å, none at 3.87 Å, all at 3.92 Å and all at 4.47 Å", "energy_meV_per_magnetic_atom": -31}, {"order": "the ground state's order (spins opposed in all of the Cu1–Cu2 pairs at 3.40 Å, all at 3.87 Å, all at 3.92 Å and none at 4.47 Å)", "energy_meV_per_magnetic_atom": -31}, {"order": "spins opposed in half of the Cu1–Cu2 pairs at 3.40 Å, half at 3.87 Å, all at 3.92 Å and none at 4.47 Å", "energy_meV_per_magnetic_atom": -30}, {"order": "spins opposed in half of the Cu1–Cu2 pairs at 3.40 Å, half at 3.87 Å, all at 3.92 Å and all at 4.47 Å", "energy_meV_per_magnetic_atom": -30}, {"order": "parallel spins", "energy_meV_per_magnetic_atom": 0}]}, "structure": {"cell": {"a": 5.178, "b": 5.481, "c": 5.762, "alpha": 70.28, "beta": 66.34, "gamma": 64.92}, "sites": [["Pb", "1a", 0, 0, 0], ["Cu", "1a", 0.2705, 0.3884, 0.1228], ["Cu", "1a", 0.8504, 0.7276, 0.6139], ["Te", "1a", 0.5122, 0.4253, 0.5609], ["O", "1a", 0.1409, 0.3916, 0.847], ["O", "1a", 0.2474, 0.7562, 0.4171], ["O", "1a", 0.5179, 0.5893, 0.816], ["O", "1a", 0.5343, 0.234, 0.3262], ["O", "1a", 0.7116, 0.066, 0.7426], ["O", "1a", 0.8751, 0.5152, 0.3727]], "relaxed_in": "r²SCAN", "starting_structure": "a calculated one from the Alexandria database"}, "ground_state": {"method": "r²SCAN", "program": "dft", "energy_above_hull_meV_per_atom": 85}, "notes_on_the_results": {"notes": ["By their coarse meshes of k-points, the list's energies can be several meV off.", "Spins are opposed in all of the Cu1–Cu2 pairs at 3.37 Å and in all at 3.85 Å. The spins form alternating (2 −1 0) layers, 1.8 Å apart. The pairs that O bridges at over 140° are Cu–O–Cu at 3.88 Å (157°), all opposed.", "This is the lowest state found from 19 collinear starts. The list's distances and energies, per Cu, are from rougher runs with fewer k-points, on the structure relaxed from parallel spins. With the two compared states relaxed and with the full k-points, this state lies 40 meV per Cu below parallel spins. The order that is lowest in the list has no final run to set against this one, so the pattern of the opposed spins is in doubt. The list leaves out further states, from −27 up.", "Without a U, the gap in r²SCAN of a compound with moments on an open d shell can be several times too narrow."]}}